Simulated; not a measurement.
{"formula": "Sr2CdGe2OS6", "space_group": "P-42_1m", "property": "the band gap in LAK, TASK, mTASK or HLE17, semilocal stand-ins for a hybrid", "method": {"name": "a meta-GGA made for gaps, starting from the crystal as relaxed in r²SCAN", "program": "VASP 6.6.1", "settings": {"functional": "HLE17"}, "run_in": "HLE17", "in_general": "Each meta-GGA is self-consistent on the ground state's structure and magnetic order, without spin–orbit coupling. Against measured gaps, our mean signed errors for s–p semiconductors and for insulators over 4.5 eV were: TASK +0.1 and −0.5 eV, mTASK +0.4 and +0.5, LAK −0.2 and −2.4, HLE17 −0.3 and −1.7, and r²SCAN −0.6 and −2.5. All were low for oxides with empty d shells, and TASK averaged −0.7 in oxides and fluorides. VASP gives the levels, and our own scripts find the band edges. Any check in GPAW calls Libxc through a wrapper of our own for LAK and HLE17, and makes some of its PAW files afresh.", "caveats": ["HLE17's authors scaled its exchange and correlation empirically, partly to match semiconductors' measured band gaps, and this crystal may have been among those used."]}, "structure": {"cell": {"a": 9.665, "c": 6.24}, "sites": [["Sr", "4e", 0.1558, 0.6558, 0.4875], ["Cd", "2a", 0, 0, 0], ["Ge", "4e", 0.3762, 0.8762, 0.0951], ["O", "2c", 0, 0.5, 0.788], ["S", "4e", 0.3664, 0.8664, 0.7507], ["S", "8f", 0.0623, 0.1848, 0.7345]], "relaxed_in": "r²SCAN", "starting_structure": "a measured one from the Crystallography Open Database"}, "values": {"band_gap_in_HLE17_in_eV": 2.9, "excess_of_the_least_direct_gap_over_the_band_gap_in_HLE17_in_eV": 0.09}, "notes_on_the_results": {"notes": ["Band gap in HLE17, by VASP, on the structure that r²SCAN gave: 2.90 eV, indirect, from A to Γ. The least direct gap is 2.99 eV, at Γ.", "Band gap in r²SCAN itself, by our DFT code in the ground state: 2.90 eV, indirect, from Z to Γ."]}, "run_times": {"this_calculation": ["VASP, HLE17 ground state and band-edge search (24 atoms, 16 k-points): 18 min on 16 vCPUs (Intel Xeon)."]}}